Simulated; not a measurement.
{"formula": "C11H9F2NO3", "space_group": "P2_1", "property": "spin–orbit splittings at the band edges", "method": {"name": "r²SCAN with spin–orbit coupling", "program": "dft", "known_error": "In our tests on 11 semiconductors with no atom heavier than tellurium, r²SCAN's split-off energies were typically 5% under the measured ones (in Carrier and Wei, arXiv:cond-mat/0403409), while its gaps are usually too narrow, and its spin splittings have had only one test against measurement (Sakano et al., arXiv:1205.3005)."}, "notes": ["The bands, and so the gap, were made self-consistent with spin–orbit coupling, with no atom moved.", "Coordinates of k are in the reciprocal axes of the conventional cell.", "The remaining notes are on the crystal's structure and ground state.", "In a crystal of molecules, the gap in r²SCAN+rVV10 was typically 35 to 45% narrower than by G₀W₀ in our tests."], "values": {"r²SCAN_gap_without_the_coupling_eV": 4.75, "r²SCAN_gap_with_the_coupling_eV": 4.75, "valence_top_at": "near k = (0.29, 0.04, −0.25)", "conduction_bottom_at": "zone-boundary point k = (0, 0, 0.5)", "valence_spin_splitting_meV": 1, "conduction_spin_splitting_meV": 0, "conduction_spin_splitting_coefficient_α_eV_Å": "under 0.05"}, "structure": {"cell": {"a": 6.857, "b": 10.388, "c": 7.023, "beta": 100.4}, "sites": [["C", "2a", 0.0492, 0, 0.1679], ["C", "2a", 0.09, 0.0752, 0.0164], ["C", "2a", 0.1354, 0.8794, 0.2067], ["C", "2a", 0.2178, 0.0279, 0.9022], ["C", "2a", 0.263, 0.8363, 0.0892], ["C", "2a", 0.2855, 0.3267, 0.3248], ["C", "2a", 0.2817, 0.4308, 0.4766], ["C", "2a", 0.3068, 0.9078, 0.9348], ["C", "2a", 0.3506, 0.3821, 0.1429], ["C", "2a", 0.3799, 0.7654, 0.6848], ["C", "2a", 0.4411, 0.2237, 0.396], ["H", "2a", 0.0207, 0.1679, 0.9832], ["H", "2a", 0.0546, 0.5354, 0.7456], ["H", "2a", 0.1051, 0.8201, 0.3249], ["H", "2a", 0.1349, 0.288, 0.2897], ["H", "2a", 0.1875, 0.6035, 0.503], ["H", "2a", 0.2846, 0.3313, 0.0105], ["H", "2a", 0.3197, 0.4844, 0.1228], ["H", "2a", 0.3975, 0.1282, 0.3376], ["H", "2a", 0.4754, 0.2167, 0.5532], ["O", "2a", 0.1761, 0.5319, 0.4037], ["O", "2a", 0.2087, 0.7229, 0.6429], ["O", "2a", 0.3633, 0.4221, 0.6448], ["N", "2a", 0.4347, 0.8589, 0.8165], ["F", "2a", 0.2569, 0.0978, 0.7534], ["F", "2a", 0.3489, 0.7202, 0.12]], "relaxed_in": "r²SCAN+rVV10", "starting_structure": "a measured one from the Crystallography Open Database"}, "ground_state": {"method": "r²SCAN+rVV10", "program": "dft", "energy_above_hull_meV_per_atom": 256, "magnetic_order": "none"}, "notes_on_the_results": {"notes": ["Without the coupling, neither edge is a threefold level that lies clear of the other bands, so no split-off energy is given.", "Spins at the valence edge: the band's two branches lie 1.4 meV apart. The edge is a valley away from the k-points at which time reversal makes them meet, so it has no linear coefficient.", "Spins at the conduction edge: the band's two branches lie within 1 meV of each other. Near the zone-boundary point k = (0, 0, 0.5) they have no splitting that is linear in k, or one with a coefficient under 0.05 eV Å.", "The remaining notes are on the crystal's structure and ground state.", "Its volume ends 5% smaller than in the measured structure from which it began. The calculation leaves out thermal and zero-point expansion."]}, "run_times": {"this_property": ["r²SCAN single point, 2 runs (52 atoms): 12 s (24 k-points) and 26 s (90 k-points) on 16 vCPUs (AMD EPYC).", "r²SCAN single point with band energies, 3 runs (52 atoms, 24 k-points): from 14 s (bands at 11 k-points) to 33 s (bands at 70 k-points) on 16 vCPUs (AMD EPYC), summing to 72 s.", "r²SCAN+SOC single point with band energies (52 atoms, 24 k-points, with a search for the band edges over many further k-points): 2.0 min on 16 vCPUs (AMD EPYC).", "Together these used 61 vCPU-minutes."]}}